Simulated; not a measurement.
{"formula": "C2H8AgClN2O4", "space_group": "P2_1/c", "property": "Bader charges", "method": {"name": "r²SCAN+rVV10, with Bader's analysis of the density", "program": "our DFT code", "known_error": "In our tests on over 100 crystals, our DFT code's and VASP's mean charges of an element differed by 0.01 e in the median, and by about 0.3 e at most, in perchlorates, where our DFT code's match a calculation with all the electrons."}, "notes": ["Sites are numbered by element in the order of the structure's list, and are given only where an element's atoms differ by 0.05 e or more.", "A Bader charge is not an oxidation state: in a salt it's usually smaller, and in an alloy it also counts how the atoms share the space.", "Our own script averages the atoms' charges, and gives any maximum of the density on a bond between two like atoms of a non-metal or metalloid to those atoms.", "The remaining notes are on the crystal's structure and ground state.", "r²SCAN+rVV10 puts Cu's and Ag's filled d levels too high, so such a compound's gap is typically 0.6 to 1.1 eV too narrow, and can close."], "structure": {"cell": {"a": 8.41, "b": 9.639, "c": 9.71, "beta": 124.12}, "sites": [["Ag", "4e", 0.1829, 0.0846, 0.1202], ["C", "4e", 0.3488, 0.1659, 0.9166], ["C", "4e", 0.3647, 0.1874, 0.477], ["O", "4e", 0.0525, 0.6518, 0.9652], ["O", "4e", 0.1836, 0.7048, 0.2481], ["O", "4e", 0.3004, 0.6804, 0.6065], ["O", "4e", 0.3696, 0.5813, 0.1742], ["N", "4e", 0.1852, 0.0903, 0.8996], ["N", "4e", 0.2037, 0.0992, 0.3512], ["H", "4e", 0.06, 0.1295, 0.801], ["H", "4e", 0.078, 0.1367, 0.3296], ["H", "4e", 0.1907, 0.5102, 0.3696], ["H", "4e", 0.219, 0.0043, 0.4033], ["H", "4e", 0.336, 0.1652, 0.798], ["H", "4e", 0.371, 0.1875, 0.5928], ["H", "4e", 0.4801, 0.1113, 0.0077], ["H", "4e", 0.4983, 0.1428, 0.5037], ["Cl", "4e", 0.2271, 0.6897, 0.1226]], "relaxed_in": "r²SCAN+rVV10", "starting_structure": "a measured one from the Crystallography Open Database"}, "values": {"mean_charges_e": {"Ag": 0.55, "C": 0.33, "O": -1.05, "N": -1.1, "H": 0.24, "Cl": 3.28}, "charges_of_unlike_sites_e": {"H1": 0.42, "H2": 0.43, "H3": 0.43, "H4": 0.42, "H5": 0.04, "H6": 0.04, "H7": 0.06, "H8": 0.05}, "mean_basin_volumes_Å3": {"Ag": 21.9, "C": 7.4, "O": 15.5, "N": 12.2, "H": 4.3, "Cl": 5.4}}, "ground_state": {"method": "r²SCAN+rVV10", "program": "our DFT code", "energy_above_hull_meV_per_atom": 617, "magnetic_order": "none"}, "notes_on_the_results": {"notes": ["The remaining notes are on the crystal's structure and ground state.", "Its volume ends 7% smaller than in the measured structure from which it began. The calculation leaves out thermal and zero-point expansion."]}, "run_times": {"this_property": ["Our DFT code, r²SCAN+rVV10 single point with Bader charges (72 atoms, 60 k-points): 42 s on 16 vCPUs (AMD EPYC)."]}}